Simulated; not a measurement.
{"formula": "SiAs", "space_group": "R-3m", "property": "Bader charges", "method": {"name": "r²SCAN+rVV10, with Bader's analysis of the density", "program": "our DFT code", "known_error": "In our tests on over 100 crystals, our DFT code's and VASP's mean charges of an element differed by 0.01 e in the median, and by about 0.3 e at most, in perchlorates, where our DFT code's match a calculation with all the electrons."}, "notes": ["A Bader charge is not an oxidation state: in a salt it's usually smaller, and in an alloy it also counts how the atoms share the space.", "Our own script averages the atoms' charges, and gives any maximum of the density on a bond between two like atoms of a non-metal or metalloid to those atoms."], "caution": "The crystal's structure or ground state is in some doubt; see the notes after the results.", "structure": {"cell": {"a": 3.675, "c": 23.364}, "sites": [["Si", "6c", 0, 0, 0.0497], ["As", "6c", 0, 0, 0.2378]], "relaxed_in": "r²SCAN+rVV10", "starting_structure": "a calculated one from the Alexandria database"}, "values": {"mean_charges_e": {"Si": 0.9, "As": -0.9}, "mean_basin_volumes_Å3": {"Si": 15.2, "As": 30.3}}, "ground_state": {"method": "r²SCAN+rVV10", "program": "our DFT code", "energy_above_hull_meV_per_atom": 15, "magnetic_order": "none"}, "notes_on_the_results": {"notes": ["The remaining notes are on the crystal's structure and ground state.", "The crystal's relaxation began in space group C2/m with 4 atoms in the primitive cell, and ended within 0.03 Å of the higher symmetry of space group R-3m.", "The crystal lies 15 meV per atom above another structure of this formula, one built by analogy with a form of SiP, in space group Cmc2_1.", "At its size, the gap in r²SCAN+rVV10 is typically 20 to 40% too narrow, by our tests, and can be under half the real one."]}, "run_times": {"this_property": ["Our DFT code, r²SCAN+rVV10 single point with Bader charges (4 atoms, 400 k-points): 14 s on 4 vCPUs (AMD EPYC)."]}}